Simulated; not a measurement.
{"formula": "V3W2Mo3", "space_group": "Immm", "property": "plasma frequency and Fermi velocity", "method": {"name": "r²SCAN", "program": "The DFT code and BoltzTraP2 26.3.1", "known_error": "In our tests on 28 metals, its plasma frequencies missed the measured ones by 13% in the median and were mostly too high, most of all in the magnets Fe and FeSn, at 1.7 and 2.6 times the measured."}, "notes": ["BoltzTraP2 interpolated the bands from 5741 irreducible k-points. The sums over the Fermi surface are at 300 K, without spin–orbit coupling. The plasma frequency is Drude's, unscreened. All electrons are taken to have one mean free path λ, which isn't calculated. Correlations that make electrons heavier are left out."], "values": {"plasma_frequency_eV": 6.76, "rms_fermi_velocity_1e5_m_per_s": 7.05, "resistivity_times_mean_free_path_1e-16_ohm_m2": 8.06, "lowest_plasma_frequency_eV": 5.87, "highest_plasma_frequency_eV": 7.21, "resistivity_times_mean_free_path_along_best_axis_1e-16_ohm_m2": 7.12, "resistivity_times_mean_free_path_along_worst_axis_1e-16_ohm_m2": 10.5}, "structure": {"cell": {"a": 3.095, "b": 4.387, "c": 17.381}, "sites": [["V", "2a", 0, 0, 0], ["V", "4j", 0.5, 0, 0.3777], ["W", "4i", 0, 0, 0.2494], ["Mo", "2c", 0.5, 0.5, 0], ["Mo", "4j", 0.5, 0, 0.1232]], "relaxed_in": "r²SCAN", "starting_structure": "a calculated one from the Alexandria database"}, "ground_state": {"method": "r²SCAN", "program": "dft", "energy_above_hull_meV_per_atom": 7, "magnetic_order": "none"}, "notes_on_the_results": {"notes": ["The plasma frequency is 7.21 eV along a, 7.11 along b and 5.87 along c, with a root mean square of 6.76. On their own k-mesh, these sums have 0.52 states per eV and atom at the Fermi level.", "The resistivity times λ is 7.12 × 10⁻¹⁶ Ω m² along a, 7.30 along b and 10.5 along c, with a harmonic mean of 8.06."]}, "run_times": {"this_property": ["r²SCAN single point with band energies (8 atoms, 405 k-points, bands at 120 k-points): 21 s on 4 vCPUs (AMD EPYC).", "r²SCAN single point with band energies, 12 runs (8 atoms, 405 k-points): from 9 s (bands at 278 k-points) to 33 s (bands at 1,435 k-points) on 16 vCPUs (AMD EPYC), summing to 3.5 min.", "BoltzTraP2, band interpolation and Boltzmann transport, 4 runs (8 atoms, 10 bands): from 9 s (120 irreducible k-points) to 24 s (1,972 irreducible k-points) on 4 vCPUs (AMD EPYC), summing to 53 s.", "BoltzTraP2, band interpolation and Boltzmann transport (8 atoms, 10 bands, 5,741 irreducible k-points): 2.6 min on 32 vCPUs (AMD EPYC).", "Together these used 2.4 vCPU-hours."]}}